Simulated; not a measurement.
{"formula": "BaTeSe2", "space_group": "C222", "property": "optical response and colour of a metal", "method": {"name": "r²SCAN+rVV10", "program": "dft", "known_error": "In our tests on 21 metals, its reflectance near 633 nm missed the measured one by 4 percentage points in the median, but by 19 to 28 in copper, TiN and AuAl₂, and in an earlier test by 38 in VN."}, "notes": ["The spectrum is that of independent particles, without local fields or spin–orbit coupling. The free electrons' damping isn't calculated, but taken as 0.1 eV. The transitions between bands are smeared by 0.1 eV, and their lifetimes, which would smooth peaks and dips, are left out.", "A reflectance is a flat surface's at normal incidence, and the colour is that of its mirror reflection in daylight. They and ε are means over polarisations. The film is free-standing and has that mean ε, and the sunlight is AM1.5G. The sphere is far smaller than the wavelength, and a value for a range is a mean over photon energy.", "The lowest plasmon is taken as the first energy at which ε₁ rises through zero with an ε₂ under 2, or under 5 if that zero is sharp. The strongest peak of energy loss can lie far higher. Over 8 eV ε₁ often grazes zero, so the plasmon can be many eV wide, and another zero could have counted. Its energy hasn't been tested against measurement."], "caution": "The crystal's structure or ground state is in some doubt; see the notes after the results.", "values": {"unscreened_plasma_energy_of_free_electrons_eV": 3.52, "least_unscreened_plasma_energy_over_polarisations_eV": 0.3, "polarisation_of_plasmon_and_onset": "along b", "lowest_plasmon_eV": 11.03, "interband_onset_eV": null, "reflectance_percent": {"450 nm": 32, "550 nm": 34, "633 nm": 36, "650 nm": 37}, "permittivity_at_633_nm": {"ε1": -0.25, "ε2": 7.5}, "interband_ε2": {"0.5 eV": 15, "0.75 eV": 5.7, "1 eV": 5.7, "1.25 eV": 6.6, "1.5 eV": 7.9, "2 eV": 6.8, "3 eV": 4.5, "5 eV": 4.4}, "plasmonic_quality_−ε1/ε2_at_633_nm": 0.03, "colour_CIELAB": {"L*": 65, "a*": 1, "b*": 3, "C*": 3}, "sunlight_absorbed_by_an_opaque_piece_percent": 63, "daylight_through_a_10_nm_film_percent": 57, "width_of_hyperbolic_range_eV": 0.77, "absorption_of_a_small_sphere_in_water_um2_per_um3": {"400 to 700 nm": 17, "700 to 1350 nm": 7.4}, "mean_interband_ε2_from_800_to_2500_nm": 7.0}, "structure": {"cell": {"a": 6.248, "b": 14.605, "c": 6.225}, "sites": [["Ba", "4k", 0.25, 0.25, 0.2476], ["Te", "4i", 0, 0, 0.2218], ["Se", "8l", 0.2449, 0.1615, 0.746]], "relaxed_in": "r²SCAN+rVV10", "starting_structure": "a calculated one from the Alexandria database"}, "ground_state": {"method": "r²SCAN+rVV10", "program": "dft", "energy_above_hull_meV_per_atom": 117, "magnetic_order": "none"}, "notes_on_the_results": {"notes": ["The free electrons' plasma energy is 3.52 eV (2.3 along a, 5.6 along b and 0.3 along c). The plasmon is given for light polarised along b, where the crystal conducts best. That polarisation's ε₁ first rises through zero at 5.53 eV, but with an ε₂ of 2.8 that is too damped to count as a plasmon. With such a loss a zero counts only if its width is under a fifth of its energy, and this one's width is 1.44 eV. The lowest zero that is sharp, or has little loss, is the plasmon at 11.03 eV.", "Up to 8 eV, the mean ε₂ of the transitions between bands has local peaks of 9.1 at 1.8 eV and 5.4 at 6.9 eV. For light polarised along b, the ε₂ of the transitions between bands is already over 1 at 0.3 eV, the lowest energy that is looked at, so no onset is given. A clear window, in which it stays under 1 just above the plasmon, is looked for only where the plasmon lies under 5 eV.", "At 633 nm, by axis, ε is 2.5 + 2.6i along a, −11 + 14i along b and 7.4 + 5.7i along c. Depending on the polarisation, it reflects 14% along a, 67% along b and 28% along c, a contrast of 53 points.", "The absorption of a small sphere of it in water has no strong, clear peak between 0.5 and 5 eV, but rises to 51 μm² per μm³ by 5 eV. The sphere's plasmon needs ε₁ near −3.5 and a small ε₂.", "From 0.3 eV, the lowest energy that is looked at, to 1.07 eV the crystal is hyperbolic: ε₁ is negative for one polarisation and positive for another, and in both larger in size than ε₂. The loss matters least at 0.72 eV, where ε is −4.3 + 6.9i along a, −56 + 19i along b and 9.0 + 2.4i along c. Its upper end is set by the negative ε₁, and just beyond it ε is −14 + 15i along b.", "The remaining notes are on the crystal's structure and ground state.", "The crystal's relaxation began in space group C2 with 8 atoms in the primitive cell, and ended within 0.03 Å of the higher symmetry of space group C222.", "Another structure of this formula, one from Alexandria in space group Pm, lies 97 meV per atom below the crystal."]}, "run_times": {"this_property": ["r²SCAN+rVV10 single point with independent-particle optics (8 atoms, 200 k-points, 100-point k-mesh for the optics, 145 bands, k·p interpolation between the k-points): 64 s on 16 vCPUs (Intel Xeon)."]}}